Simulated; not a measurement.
{"formula": "Ag2CdGeS4", "space_group": "Pmn2_1", "property": "point defect", "of": {"defect": "Al on Ge's site"}, "method": {"name": "HSE06 supercell at one k-point, with the atoms held where r²SCAN left them after a search in PBEsol, and corrected for its size", "program": "VASP 6.6.1, with our DFT code for the band gap and the permittivities, and pydefect 0.10.1 for the correction", "known_error": "Only two deep acceptors' levels were checked, which were 0.06 and 0.13 eV deeper than measured."}, "notes": ["Charges from +1 to −1 were calculated, in a supercell of 48 atoms whose images lie 9.7 Å apart. There, at one mean-value k-point, away from Γ, VASP relaxed eight defect structures with PBEsol, and then, with r²SCAN, the best at each charge that the defect held. A relaxation stops, often at its first step in the second functional, once it is predicted to gain under 4 meV more in the first or 8 meV in the second, and that gain is counted. One that runs out of steps may have up to 50 meV left. The size correction (after Kumagai and Oba) uses a static permittivity of 8.6 to 9.6 by axis.", "This Al has no valence electron left to give once the defect's charge is −1, so at +1 the further holes are on the host's atoms, some of which may have formed a new bond. Only the nearest neighbours are listed, so longer bonds may be left out.", "The remaining notes are on the crystal's structure and ground state.", "r²SCAN puts Cu's and Ag's filled d levels too high, so such a compound's gap is typically 0.6 to 1.1 eV too narrow, and can close."], "caution": "Some of these results are doubtful; see the notes after them.", "values": {"host_band_gap_eV": 1.76, "stable_charges": [1, 0, -1], "transition_levels": [{"charges": "+1/0", "above_valence_band_eV": null, "below_conduction_band_eV": null}, {"charges": "0/-1", "above_valence_band_eV": null, "below_conduction_band_eV": null}]}, "structure": {"cell": {"a": 7.79, "b": 7.096, "c": 6.656}, "sites": [["Ag", "4b", 0.242, 0.1725, 0], ["Cd", "2a", 0, 0.3583, 0.4812], ["Ge", "2a", 0, 0.6734, 0.9847], ["S", "2a", 0, 0.3809, 0.8657], ["S", "2a", 0, 0.68, 0.319], ["S", "4b", 0.2317, 0.8308, 0.8778]], "relaxed_in": "r²SCAN", "starting_structure": "a calculated one from the Materials Project"}, "ground_state": {"method": "r²SCAN", "program": "our DFT code", "energy_above_hull_meV_per_atom": 0, "magnetic_order": "none"}, "notes_on_the_results": {"notes": ["VASP then ran HSE06 on three of the defect's structures and on the perfect cell, with the atoms held. Those are the states that were stable in r²SCAN or might become so, and the hybrid hasn't tested any other charge. The valence-band top is the perfect cell's highest level, moved by r²SCAN's step from its k-point to the true top, and the gap of 1.8 eV is HSE06's by our DFT code.", "A carrier is widely spread in the hybrid. In so small a cell its exchange with itself and the size correction then make its level too deep, so that isn't settled. In our tests such acceptors came out 0.15 to 0.35 eV deeper than measured.", "As the Fermi level rises through the gap, the defect's charge goes from +1 to 0, then −1. (+1/0) isn't settled, and came out 0.10 eV above the valence-band top and 1.66 eV below the conduction-band bottom. (0/−1) isn't settled, and came out 0.14 eV above the valence-band top and 1.62 eV below the conduction-band bottom.", "Counting from the valence-band top, the study from r²SCAN's energies, in the same gap, has (+1/−1) at 0.02 eV.", "At a charge of −1, it has 4 S at 2.24 Å, where Ge had 4 S at 2.23 Å. At a charge of 0, with one unpaired electron and 41% of the atoms' spin on four S and two Ag, it has 4 S at 2.25 Å, where Ge had 4 S at 2.23 Å. At a charge of +1, it has 4 S at 2.17 to 2.30 Å, where Ge had 4 S at 2.23 Å, and lies 0.4 Å off the site, and 2 S atoms have moved 0.7 to 1.0 Å off their sites.", "At a charge of 0 a carrier has a wide orbital, which in so small a cell gains up to 0.12 eV too much by exchange with itself, so it may be bound that much less.", "Another form of this crystal is 3 meV per atom lower, so this one may be unstable to a distortion that this supercell can't hold."]}, "run_times": {"this_property": ["Our DFT code, r²SCAN single point (16 atoms, 36 k-points): 12 s on 4 vCPUs (AMD EPYC).", "Our DFT code, HSE06 single point (16 atoms, 54 k-points): 1.9 min on 16 vCPUs (AMD EPYC).", "Our DFT code, r²SCAN single point with band energies (16 atoms, 54 k-points, bands at 4 k-points): 22 s on 4 vCPUs (AMD EPYC).", "Our DFT code, r²SCAN DFPT Γ-point phonons, permittivity and Born charges with their ground state (16 atoms, 72 k-points, 294-point k-mesh for the density and further k-points of its own for the field's response): 6.5 min on 16 vCPUs (Intel Xeon).", "pydefect, finite-size charge corrections, 13 runs: 2 to 3 s each on 4 vCPUs, summing to 29 s.", "Its runs, timed or not, include those on the perfect crystal, and the semilocal search for the defect's structures."]}}